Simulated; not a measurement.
{"subject": "A step of wet etching: the Si–Si bond of SiF₃–Si(SiH₃)₂GeH₃, attacked in water by water, with 3 further water molecules", "context": "The cluster is a free molecule that stands for one site of SiGe, with no lattice to hold it. The etchant is met in rinses and every aqueous bath. Clusters and etchants are crossed systematically, so this needn't be a workable etch, and one step's rate isn't a film's etch rate.", "cluster_smiles": "F[Si:1](F)(F)[Si:2]([SiH3])([SiH3])[GeH3]", "etchant_smiles": "[OH2:3]", "numbered_atoms": "1 is the centre, 2 leaves it, and 3 or an atom like it attacks. Protons on N, O, S and halogens are free to move, so the names are of the starting forms.", "total_charge": 0, "method": {"search": "A learned potential (OrbMol-v2), with a correction for the solvent that we fitted to DFT, searched at random for the complexes, intermediates and saddles, with protons passing directly or by way of the other molecules. It kept only paths on which the named etchant breaks the named bond, though a water may bind the centre too, and which leave the cluster's other bonds whole. So an attack by another of the molecules, on another bond or on a capping group may be faster. Most of that search ran on a quicker network that we taught to copy the potential, which then refined the lowest. All structures are closed shells, so no path by way of radicals, or of the solid's own electrons and holes, was searched.", "structures_and_vibrations": "B3LYP-D4 in PySCF, in a C-PCM continuum of water with SMD's radii (but at least 2 Å for metals), then converged the lowest candidates, followed each saddle downhill to both its ends by relaxations in short steps, and gave the vibrations, by differences of its forces. Its basis is def2-SVP on H to F, and def2-TZVP on heavier atoms without the main groups' f functions, with diffuse functions on N, chalcogens and halogens. Every structure, vibration and energy here is from DFT or beyond. ", "energies": "Final energies are single points by PySCF, in the def2-TZVPD basis with density fitting, in SMD's continuum of water at 25 °C, with SMD18's radii for Br and I and at least 2 Å for each metal. Elements past Kr have def2's scalar-relativistic core potentials, and there is no other relativity, no spin–orbit coupling and no counterpoise correction. The second continuum is C-PCM, with 1.2 times the van der Waals radii (1.32 Å for H, and at least 2.4 Å for metals) and no surface tensions. The values in a vacuum are on the same structures. There most ions with two or more negative charges don't bind their last electrons, which only the basis holds in. CCSD(T) is a composite estimate of its basis limit in a vacuum, with ωB97M-V's solvation energy added: Hartree–Fock in quadruple zeta, MP2's correlation extrapolated from triple and quadruple zeta (both by PySCF), and Psi4's DLPNO-CCSD(T) less its local MP2 in triple zeta, with its normal cut-offs, but for a tight one on pairs and looser ones on triples. The bases are jun-cc-pV(n+d)Z for H, B to F and Al to Cl, cc-pwCVnZ for the d block, and aug-cc-pwCVnZ less its highest diffuse shell for the heavier p block, with core potentials from Cu on. The d block's outer cores and the heavier p block's d shells are correlated, and other cores are frozen. On 14 small reactions of ours, the local approximation was 0.014 eV (0.6% of their mean size) from canonical CCSD(T) on average, and at most 0.04 eV (3%), and bound every complex a little too weakly.", "charges_and_bond_orders": "Charges, Wiberg's bond orders (both in intrinsic atomic orbitals) and frontier levels are ωB97M-V's in SMD. Atoms are numbered by their lines in that point's own structure, and angles are in degrees.", "free_energies": "A free energy adds to each method's energy the zero-point and thermal terms of a rigid rotor and harmonic oscillator, with Grimme's free-rotor entropy for soft modes, at 1 mol/L. Each state is the lowest arrangement that was found for it, with no symmetry number or entropy of conformers, so values are for one bond. Changes of conformer and of hydrogen bonds, the moves of protons away from an intermediate's centre or within the reactants' and products' complexes, and a metal's uptake of water are all taken to be fast.", "barriers_and_rates": "The barrier is the largest rise in free energy along the path, from the separate reactants, their complex, or any intermediate that is reached before that rise's top. B3LYP-D4, with estimated thermal terms, judges which minima off the path are so reached. But where such a minimum seemed deep enough to raise the barrier, and its way in lay within about 30 kJ/mol of that top, ωB97M-V at 25 °C settles it for all methods. Every method's barrier is along the path that is lowest by ωB97M-V, which needn't be its own lowest. Rates are Eyring's, with no tunnelling or recrossing. The continuum is that of pure water at 25 °C at every temperature, which is a rough stand-in for a hot or concentrated bath, and its own entropy is counted in the energy. Bringing molecules together costs a gas's entropy here, so a barrier from the separate reactants probably grows too fast with temperature, by roughly 15 kJ/mol in 100 K, and these rates give no reliable activation energy."}, "known_errors": "These calculations missed their check against measurements, in every method. On 31 measured rates of molecules in water, ωB97M-V's barriers are 13 kJ/mol (17%) off on average, which is over a hundredfold in rate. It orders 49 of 53 clearly different pairs of molecules' rates rightly, but its differences are about as far off as the measured ones are large. Against 19 etch rates of Si, Ge and their compounds, each taken as one site's barrier, it's 27 kJ/mol (30%) off, and orders only 16 of 21 clear pairs rightly, so it doesn't predict selectivities. Its 22 activation energies are 30 kJ/mol (51%) too low on average. No molecule tested an oxidation, fluoride's attack on Si, or any bond of Si or Ge but Si–O, and nothing tested HfO₂, ZrO₂, a low-k film or any III–V compound but AlN. For Si–Si and Si–H bonds, ωB97M-V's barriers are 4 kJ/mol (5%) off on average against five etch rates of silicon, in baths with no oxidant. In our own tests, three new searches in place of the one, with an earlier and less thorough way of following them up, moved 102 barriers by 4 kJ/mol (6%) on average, 13 of them by over 10, and by at most 26. Converging and vibrating the structures again in a triple-zeta basis on every atom moved 21 smaller cases' barriers by 1.2 kJ/mol (1.4%) on average, and by at most 4. The forces leave out the grid's response. Adding it, on a finer grid, moved 34 structures' free energies by 0.3 kJ/mol on average (0.4% of a typical barrier), and by at most 3.", "separate_reactants": {"about": "The zero of every level is the cluster alone at 1 mol/L, and the etchant together with its waters at 13.8 mol/L, which is pure water's 55.3 shared among such clusters, each in the continuum.", "cluster": {"centre": "Si2", "centre's_charge": 1.72, "centre's_neighbours": [{"atoms": "Si2–Si5", "group": "Si(Ge)(Si)(Si), which leaves", "length_ang": 2.313, "bond_order": 0.93, "charge": -0.25}, {"atoms": "Si2–F1", "group": "F", "length_ang": 1.606, "bond_order": 0.65, "charge": -0.57, "hydrogen_bonds_accepted": 0, "angle_from_the_leaving_atom": 114}, {"atoms": "Si2–F3", "group": "F", "length_ang": 1.606, "bond_order": 0.65, "charge": -0.57, "hydrogen_bonds_accepted": 0, "angle_from_the_leaving_atom": 115}, {"atoms": "Si2–F4", "group": "F", "length_ang": 1.606, "bond_order": 0.65, "charge": -0.57, "hydrogen_bonds_accepted": 0, "angle_from_the_leaving_atom": 114}], "highest_filled_eV": -9.889, "lowest_empty_eV": 0.797, "imaginary_modes_counted_as_real_per_cm": ["20i"]}, "etchant_with_its_waters": {"molecules": "4 H₂O", "highest_filled_eV": -11.552}}, "mechanism": "associative: the centre takes a new group, and the bond breaks afterwards", "lowest_path_found": [{"point": "the reactants' complex", "molecules": "GeSi₄H₉F₃ + 4 H₂O", "free_energy_at_25_C_kJ_per_mol": {"ωB97M-V": 23.1, "PBE0-D3(BJ)": 27.7, "r²SCAN-D4": 23.2, "LC-ωPBE-D3(BJ)": 25.6, "ωB97M-V in C-PCM": 27.6}, "energy_without_thermal_terms_by_ωB97M-V_kJ_per_mol": -28.1, "centre": "Si2", "centre's_charge": 1.69, "centre's_neighbours": [{"atoms": "Si2–Si5", "group": "Si(Ge)(Si)(Si), which leaves", "length_ang": 2.319, "bond_order": 0.92, "charge": -0.22}, {"atoms": "Si2–F1", "group": "F", "length_ang": 1.607, "bond_order": 0.64, "charge": -0.57, "hydrogen_bonds_accepted": 0, "angle_from_the_leaving_atom": 118}, {"atoms": "Si2–F3", "group": "F", "length_ang": 1.606, "bond_order": 0.64, "charge": -0.57, "hydrogen_bonds_accepted": 0, "angle_from_the_leaving_atom": 119}, {"atoms": "Si2–F4", "group": "F", "length_ang": 1.624, "bond_order": 0.62, "charge": -0.59, "hydrogen_bonds_accepted": 0, "angle_from_the_leaving_atom": 107}]}, {"point": "saddle 1", "what": "Between the two ends of its descents, Si2–O12 forms and H29 moves from O12 to O10.", "unstable_mode_per_cm": "214i", "that_mode_mostly_changes": ["Si2–O12"], "free_energy_at_25_C_kJ_per_mol": {"ωB97M-V": 50.9, "PBE0-D3(BJ)": 55.6, "r²SCAN-D4": 50.1, "LC-ωPBE-D3(BJ)": 54.2, "ωB97M-V in C-PCM": 57.4}, "energy_without_thermal_terms_by_ωB97M-V_kJ_per_mol": 2.5, "centre": "Si2", "centre's_charge": 1.7, "centre's_neighbours": [{"atoms": "Si2–Si5", "group": "Si(Ge)(Si)(Si), which leaves", "length_ang": 2.345, "bond_order": 0.88, "charge": -0.24}, {"atoms": "Si2–F1", "group": "F", "length_ang": 1.616, "bond_order": 0.63, "charge": -0.57, "hydrogen_bonds_accepted": 0, "angle_from_the_leaving_atom": 101}, {"atoms": "Si2–F3", "group": "F", "length_ang": 1.625, "bond_order": 0.61, "charge": -0.57, "hydrogen_bonds_accepted": 1, "angle_from_the_leaving_atom": 102}, {"atoms": "Si2–F4", "group": "F", "length_ang": 1.617, "bond_order": 0.63, "charge": -0.58, "hydrogen_bonds_accepted": 0, "angle_from_the_leaving_atom": 102}, {"atoms": "Si2–O12", "group": "OH₂", "length_ang": 2.258, "bond_order": 0.25, "charge": -0.73, "hydrogen_bonds_accepted": 0, "angle_from_the_leaving_atom": 178}], "other_imaginary_modes_counted_as_real_per_cm": ["18i"]}, {"point": "intermediate 1", "what": "an adduct", "molecules": "GeSi₄H₁₀OF₃⁻ + H₃O⁺ + 2 H₂O", "free_energy_at_25_C_kJ_per_mol": {"ωB97M-V": 9.2, "PBE0-D3(BJ)": 7.4, "r²SCAN-D4": 2.8, "LC-ωPBE-D3(BJ)": 5.3, "ωB97M-V in C-PCM": 24.9}, "energy_without_thermal_terms_by_ωB97M-V_kJ_per_mol": -47.7, "centre": "Si2", "centre's_charge": 1.69, "centre's_neighbours": [{"atoms": "Si2–Si5", "group": "Si(Ge)(Si)(Si), which leaves", "length_ang": 2.347, "bond_order": 0.85, "charge": -0.24}, {"atoms": "Si2–F1", "group": "F", "length_ang": 1.646, "bond_order": 0.6, "charge": -0.6, "hydrogen_bonds_accepted": 0, "angle_from_the_leaving_atom": 121}, {"atoms": "Si2–F3", "group": "F", "length_ang": 1.72, "bond_order": 0.49, "charge": -0.65, "hydrogen_bonds_accepted": 0, "angle_from_the_leaving_atom": 92}, {"atoms": "Si2–F4", "group": "F", "length_ang": 1.743, "bond_order": 0.45, "charge": -0.62, "hydrogen_bonds_accepted": 1, "angle_from_the_leaving_atom": 90}, {"atoms": "Si2–O12", "group": "OH", "length_ang": 1.694, "bond_order": 0.66, "charge": -0.85, "hydrogen_bonds_accepted": 1, "angle_from_the_leaving_atom": 123}]}, {"point": "saddle 2", "what": "Between the two ends of its descents, Si2–Si5 breaks, H22 moves from O9 to O11 and H27 moves from O11 to Si5.", "unstable_mode_per_cm": "111i", "that_mode_mostly_changes": ["Si5–H27", "Si2–Si5"], "free_energy_at_25_C_kJ_per_mol": {"ωB97M-V": 72.4, "PBE0-D3(BJ)": 71.8, "r²SCAN-D4": 66.0, "LC-ωPBE-D3(BJ)": 91.8, "ωB97M-V in C-PCM": 86.0}, "energy_without_thermal_terms_by_ωB97M-V_kJ_per_mol": 23.8, "centre": "Si2", "centre's_charge": 2.07, "centre's_neighbours": [{"atoms": "Si2–Si5", "group": "Si(Ge)(Si)(Si), which leaves", "length_ang": 3.249, "bond_order": 0.16, "charge": -0.48}, {"atoms": "Si2–F1", "group": "F", "length_ang": 1.59, "bond_order": 0.65, "charge": -0.56, "hydrogen_bonds_accepted": 0, "angle_from_the_leaving_atom": 76}, {"atoms": "Si2–F3", "group": "F", "length_ang": 1.588, "bond_order": 0.66, "charge": -0.56, "hydrogen_bonds_accepted": 0, "angle_from_the_leaving_atom": 82}, {"atoms": "Si2–F4", "group": "F", "length_ang": 1.605, "bond_order": 0.63, "charge": -0.58, "hydrogen_bonds_accepted": 0, "angle_from_the_leaving_atom": 175}, {"atoms": "Si2–O11", "group": "OH", "length_ang": 1.624, "bond_order": 0.77, "charge": -0.87, "hydrogen_bonds_accepted": 1, "angle_from_the_leaving_atom": 76}], "other_changing_bonds": [{"atoms": "Si5–H27", "length_ang": 2.486, "bond_order": 0.07}]}, {"point": "the products' complex", "molecules": "SiHOF₃ + GeSi₃H₁₀ + 3 H₂O", "free_energy_at_25_C_kJ_per_mol": {"ωB97M-V": -77.9, "PBE0-D3(BJ)": -64.1, "r²SCAN-D4": -77.8, "LC-ωPBE-D3(BJ)": -70.0, "ωB97M-V in C-PCM": -67.9}, "energy_without_thermal_terms_by_ωB97M-V_kJ_per_mol": -116.9, "centre": "Si2", "centre's_charge": 2.11, "centre's_neighbours": [{"atoms": "Si2–Si5", "group": "SiH(Ge)(Si)(Si), which leaves", "length_ang": 4.054, "bond_order": 0, "charge": 0.04}, {"atoms": "Si2–F1", "group": "F", "length_ang": 1.592, "bond_order": 0.64, "charge": -0.57, "hydrogen_bonds_accepted": 0}, {"atoms": "Si2–F3", "group": "F", "length_ang": 1.592, "bond_order": 0.64, "charge": -0.57, "hydrogen_bonds_accepted": 0}, {"atoms": "Si2–F4", "group": "F", "length_ang": 1.594, "bond_order": 0.65, "charge": -0.57, "hydrogen_bonds_accepted": 0}, {"atoms": "Si2–O11", "group": "OH", "length_ang": 1.574, "bond_order": 0.9, "charge": -0.96, "hydrogen_bonds_accepted": 0}]}], "barrier": {"at_25_C_kJ_per_mol": {"ωB97M-V": 72.4, "PBE0-D3(BJ)": 71.8, "r²SCAN-D4": 66.0, "LC-ωPBE-D3(BJ)": 91.8, "ωB97M-V in C-PCM": 86.0}, "range_over_the_methods_kJ_per_mol": 25.8, "that_range_as_percent_of_ωB97M-V's_barrier": 36, "by_ωB97M-V_it_runs": "from the separate reactants to saddle 2", "its_parts_by_ωB97M-V_kJ_per_mol": {"energy_in_a_vacuum": 89.7, "the_continuum": -65.9, "zero_point_energy": 3.4, "thermal_enthalpy": -1.2, "minus_T_times_entropy": 46.4}, "the_same_rise_by_the_structures'_B3LYP-D4_kJ_per_mol": 95.3}, "rates": [{"celsius": 25, "barrier_by_ωB97M-V_kJ_per_mol": 72.4, "log10_of_the_rate_per_second_in_pure_water": {"ωB97M-V": 0.1, "PBE0-D3(BJ)": 0.2, "r²SCAN-D4": 1.2, "LC-ωPBE-D3(BJ)": -3.3, "ωB97M-V in C-PCM": -2.3}}, {"celsius": 80, "barrier_by_ωB97M-V_kJ_per_mol": 81.5, "log10_of_the_rate_per_second_in_pure_water": {"ωB97M-V": 0.8, "PBE0-D3(BJ)": 0.9, "r²SCAN-D4": 1.7, "LC-ωPBE-D3(BJ)": -2.1, "ωB97M-V in C-PCM": -1.2}}, {"celsius": 160, "barrier_by_ωB97M-V_kJ_per_mol": 95.0, "log10_of_the_rate_per_second_in_pure_water": {"ωB97M-V": 1.5, "PBE0-D3(BJ)": 1.6, "r²SCAN-D4": 2.3, "LC-ωPBE-D3(BJ)": -0.8, "ωB97M-V in C-PCM": -0.1}}], "another_path": {"mechanism": "associative: the centre takes a new group, and the bond breaks afterwards", "points": ["the reactants' complex", "saddle 1", "intermediate 1", {"point": "saddle 3", "what": "Between the two ends of its descents, Si2–Si5 breaks.", "unstable_mode_per_cm": "76i", "that_mode_mostly_changes": ["Si2–Si5"], "free_energy_at_25_C_kJ_per_mol": {"ωB97M-V": 72.5, "PBE0-D3(BJ)": 72.5, "r²SCAN-D4": 64.4, "LC-ωPBE-D3(BJ)": 88.7, "ωB97M-V in C-PCM": 91.4}, "energy_without_thermal_terms_by_ωB97M-V_kJ_per_mol": 17.8, "centre": "Si2", "centre's_charge": 2.03, "centre's_neighbours": [{"atoms": "Si2–Si5", "group": "Si(Ge)(Si)(Si), which leaves", "length_ang": 3.141, "bond_order": 0.21, "charge": -0.48}, {"atoms": "Si2–F1", "group": "F", "length_ang": 1.6, "bond_order": 0.63, "charge": -0.57, "hydrogen_bonds_accepted": 0, "angle_from_the_leaving_atom": 74}, {"atoms": "Si2–F3", "group": "F", "length_ang": 1.602, "bond_order": 0.63, "charge": -0.57, "hydrogen_bonds_accepted": 0, "angle_from_the_leaving_atom": 80}, {"atoms": "Si2–F4", "group": "F", "length_ang": 1.619, "bond_order": 0.61, "charge": -0.6, "hydrogen_bonds_accepted": 0, "angle_from_the_leaving_atom": 171}, {"atoms": "Si2–O11", "group": "OH", "length_ang": 1.601, "bond_order": 0.83, "charge": -0.91, "hydrogen_bonds_accepted": 0, "angle_from_the_leaving_atom": 88}]}, {"point": "intermediate 2", "what": "an intermediate with the bond broken and a new group on the centre", "molecules": "SiHOF₃ + GeSi₃H₉⁻ + H₃O⁺ + 2 H₂O", "free_energy_at_25_C_kJ_per_mol": {"ωB97M-V": 51.2, "PBE0-D3(BJ)": 50.5, "r²SCAN-D4": 39.0, "LC-ωPBE-D3(BJ)": 66.4, "ωB97M-V in C-PCM": 58.7}, "energy_without_thermal_terms_by_ωB97M-V_kJ_per_mol": 11.4, "centre": "Si2", "centre's_charge": 2.12, "centre's_neighbours": [{"atoms": "Si2–Si5", "group": "Si(Ge)(Si)(Si), which leaves", "length_ang": 4.557, "bond_order": 0, "charge": -0.41}, {"atoms": "Si2–F1", "group": "F", "length_ang": 1.588, "bond_order": 0.65, "charge": -0.56, "hydrogen_bonds_accepted": 0, "angle_from_the_leaving_atom": 63}, {"atoms": "Si2–F3", "group": "F", "length_ang": 1.591, "bond_order": 0.66, "charge": -0.57, "hydrogen_bonds_accepted": 0, "angle_from_the_leaving_atom": 130}, {"atoms": "Si2–F4", "group": "F", "length_ang": 1.588, "bond_order": 0.66, "charge": -0.57, "hydrogen_bonds_accepted": 0, "angle_from_the_leaving_atom": 123}, {"atoms": "Si2–O10", "group": "OH", "length_ang": 1.581, "bond_order": 0.86, "charge": -0.92, "hydrogen_bonds_accepted": 0, "angle_from_the_leaving_atom": 53}], "imaginary_modes_counted_as_real_per_cm": ["55i", "38i"]}, {"point": "saddle 4", "what": "Between the two ends of its descents, H25 moves from O9 to O10, H26 moves from O11 to Si5 and H27 moves from O10 to O11.", "unstable_mode_per_cm": "503i", "that_mode_mostly_changes": ["O10–H27", "O11–H27"], "free_energy_at_25_C_kJ_per_mol": {"ωB97M-V": 69.1, "PBE0-D3(BJ)": 59.6, "r²SCAN-D4": 49.2, "LC-ωPBE-D3(BJ)": 84.5, "ωB97M-V in C-PCM": 89.7}, "energy_without_thermal_terms_by_ωB97M-V_kJ_per_mol": 25.4, "centre": "Si2", "centre's_charge": 2.11, "centre's_neighbours": [{"atoms": "Si2–Si5", "group": "Si(Ge)(Si)(Si), which leaves", "length_ang": 4.845, "bond_order": 0, "charge": -0.46}, {"atoms": "Si2–F1", "group": "F", "length_ang": 1.593, "bond_order": 0.65, "charge": -0.57, "hydrogen_bonds_accepted": 0, "angle_from_the_leaving_atom": 65}, {"atoms": "Si2–F3", "group": "F", "length_ang": 1.595, "bond_order": 0.65, "charge": -0.58, "hydrogen_bonds_accepted": 0, "angle_from_the_leaving_atom": 154}, {"atoms": "Si2–F4", "group": "F", "length_ang": 1.593, "bond_order": 0.65, "charge": -0.57, "hydrogen_bonds_accepted": 0, "angle_from_the_leaving_atom": 101}, {"atoms": "Si2–O10", "group": "O", "length_ang": 1.574, "bond_order": 0.9, "charge": -0.97, "hydrogen_bonds_accepted": 2, "angle_from_the_leaving_atom": 56}], "other_changing_bonds": [{"atoms": "Si5–H26", "length_ang": 2.167, "bond_order": 0.21}, {"atoms": "O9–H25", "length_ang": 1.03, "bond_order": 0.64}, {"atoms": "O10–H25", "length_ang": 1.522, "bond_order": 0.18}, {"atoms": "O10–H27", "length_ang": 1.224, "bond_order": 0.39}, {"atoms": "O11–H26", "length_ang": 1.038, "bond_order": 0.65}, {"atoms": "O11–H27", "length_ang": 1.187, "bond_order": 0.43}]}, "the products' complex"], "barrier_at_25_C_kJ_per_mol": {"ωB97M-V": 72.5, "PBE0-D3(BJ)": 72.5, "r²SCAN-D4": 64.4, "LC-ωPBE-D3(BJ)": 88.7, "ωB97M-V in C-PCM": 91.4}}, "other_minima": [{"point": "intermediate 3", "what": "an adduct", "molecules": "GeSi₄H₁₁OF₃ + 3 H₂O", "free_energy_at_25_C_kJ_per_mol": {"ωB97M-V": 11.4, "PBE0-D3(BJ)": 11.2, "r²SCAN-D4": 5.2, "LC-ωPBE-D3(BJ)": 7.6, "ωB97M-V in C-PCM": 22.8}, "energy_without_thermal_terms_by_ωB97M-V_kJ_per_mol": -40.7, "centre": "Si2", "centre's_charge": 1.69, "centre's_neighbours": [{"atoms": "Si2–Si5", "group": "Si(Ge)(Si)(Si), which leaves", "length_ang": 2.338, "bond_order": 0.87, "charge": -0.24}, {"atoms": "Si2–F1", "group": "F", "length_ang": 1.723, "bond_order": 0.48, "charge": -0.62, "hydrogen_bonds_accepted": 1, "angle_from_the_leaving_atom": 93}, {"atoms": "Si2–F3", "group": "F", "length_ang": 1.702, "bond_order": 0.5, "charge": -0.64, "hydrogen_bonds_accepted": 0, "angle_from_the_leaving_atom": 92}, {"atoms": "Si2–F4", "group": "F", "length_ang": 1.639, "bond_order": 0.61, "charge": -0.59, "hydrogen_bonds_accepted": 0, "angle_from_the_leaving_atom": 125}, {"atoms": "Si2–O10", "group": "OH₂", "length_ang": 1.738, "bond_order": 0.57, "charge": -0.72, "hydrogen_bonds_accepted": 0, "angle_from_the_leaving_atom": 121}]}], "net_reaction": {"about": "That bond's reaction with the neutral reagent, between separate molecules in the continuum with no explicit water, each at 1 mol/L but for water, which is pure. Against eight measured equilibria, ωB97M-V's net reactions are 28 kJ/mol (109%) too favourable for the four in which HF replaces a borate's OH, and 6 (47%) off on average for the rest.", "smiles": "F[Si](F)(F)[Si]([SiH3])([SiH3])[GeH3] + O >> O[Si](F)(F)F + [SiH3][SiH]([SiH3])[GeH3]", "free_energy_at_25_C_kJ_per_mol": {"ωB97M-V": -104.2, "PBE0-D3(BJ)": -87.2, "r²SCAN-D4": -102.7, "LC-ωPBE-D3(BJ)": -90.1, "CCSD(T)": -105.8, "ωB97M-V in C-PCM": -111.1}, "energy_without_thermal_terms_by_ωB97M-V_kJ_per_mol": -82.4}, "other_saddles_or_held_points": {"about": "These are the structures' own B3LYP-D4 energies, with no thermal terms, above the reactants' complex. None is on the paths above.", "list": [{"between": ["the reactants' complex", "intermediate 3"], "is_a_saddle": true, "energy_kJ_per_mol": 5.9, "changing_bonds_ang": ["Si–O 2.23"]}, {"between": ["intermediate 3", "an adduct"], "is_a_saddle": true, "energy_kJ_per_mol": 20.6, "changing_bonds_ang": ["Si–O 2.95"]}, {"between": ["intermediate 1", "an adduct"], "is_a_saddle": true, "energy_kJ_per_mol": 31.9, "changing_bonds_ang": ["Si–O 2.17", "O–H 1.15", "O–H 1.26"]}, {"between": ["intermediate 1", "an adduct"], "is_a_saddle": true, "energy_kJ_per_mol": 51.6, "changing_bonds_ang": ["Si–O 2.52", "O–H 1.35", "O–H 1.10"]}, {"between": ["intermediate 2", "an intermediate with the bond broken and a new group on the centre"], "is_a_saddle": true, "energy_kJ_per_mol": 62.4, "changing_bonds_ang": ["O–H 1.26", "O–H 1.16"]}, {"between": ["an intermediate with the bond broken and a new group on the centre", "an adduct"], "is_a_saddle": true, "energy_kJ_per_mol": 93.1, "changing_bonds_ang": ["Si–Si 3.39", "O–H 1.04", "O–H 1.48"]}, {"between": ["the products' complex", "an adduct"], "is_a_saddle": true, "energy_kJ_per_mol": 94.1, "changing_bonds_ang": ["Si–Si 3.62", "Si–H 2.43", "O–H 1.11", "O–H 1.34"]}]}, "starts_in_the_search": 8057, "series": ["SiF₃ bound to a larger piece of Si or SiGe, in which what changes is the group that leaves", "SiF₃–Si(SiH₃)₂GeH₃ with each etchant"], "structures_ang": {"the separate cluster": ["F 0.516 -2.993 -0.996", "Si -0.674 -1.929 -0.809", "F -1.766 -2.699 0.082", "F -1.349 -1.820 -2.262", "Si 0.023 0.099 0.058", "Si -1.911 1.394 0.370", "Si 1.114 -0.390 2.079", "Ge 1.504 1.040 -1.581", "H -2.817 0.732 1.342", "H -2.616 1.566 -0.925", "H -1.513 2.725 0.894", "H 2.272 -1.282 1.822", "H 1.592 0.880 2.681", "H 0.175 -1.057 3.017", "H 0.736 1.273 -2.895", "H 2.679 0.077 -1.828", "H 2.037 2.382 -1.048"], "the reactants' complex": ["F -0.016 -0.039 -2.546", "Si -0.003 1.016 -1.334", "F -1.507 1.149 -0.785", "F 0.151 2.414 -2.144", "Si 1.753 0.891 0.176", "Si 0.928 0.621 2.355", "Si 2.913 2.923 -0.022", "Ge 3.142 -0.945 -0.491", "O -2.534 -2.071 -1.943", "O -0.563 -1.334 -0.155", "O -4.417 -1.285 -0.102", "O -2.437 -1.134 1.795", "H 1.892 1.232 3.307", "H -0.385 1.300 2.503", "H 0.774 -0.817 2.685", "H 2.027 4.063 0.330", "H 4.076 2.920 0.904", "H 3.405 3.110 -1.411", "H 3.546 -0.791 -1.969", "H 2.384 -2.273 -0.305", "H 4.412 -0.960 0.381", "H -2.454 -1.518 -2.735", "H -1.752 -1.837 -1.387", "H 0.097 -2.011 0.057", "H -1.170 -1.280 0.630", "H -4.792 -0.426 -0.349", "H -3.814 -1.529 -0.848", "H -2.440 -0.263 2.221", "H -3.217 -1.127 1.184"], "saddle 1": ["F 0.987 -1.619 0.473", "Si 0.557 -0.263 1.239", "F -1.036 0.003 1.417", "F 1.436 0.187 2.519", "Si 1.151 1.370 -0.336", "Si 3.460 1.744 -0.175", "Si -0.006 3.347 0.152", "Ge 0.636 0.660 -2.566", "O -1.850 -2.602 -1.022", "O -1.679 -3.528 1.538", "O -2.828 -0.023 -0.862", "O 0.043 -1.877 2.733", "H 4.212 0.483 -0.409", "H 3.816 2.257 1.175", "H 3.895 2.743 -1.186", "H 0.258 3.779 1.551", "H 0.410 4.443 -0.763", "H -1.470 3.134 -0.005", "H 0.910 -0.846 -2.745", "H -0.843 0.932 -2.914", "H 1.506 1.439 -3.576", "H -2.223 -1.687 -1.012", "H -2.456 -3.115 -1.577", "H -1.346 -4.437 1.491", "H -1.755 -3.229 0.594", "H -2.381 0.257 -0.046", "H -2.410 0.509 -1.558", "H -0.383 -1.536 3.535", "H -0.608 -2.523 2.334"], "intermediate 1": ["F 1.241 -2.376 -2.416", "Si 0.324 -1.487 -1.379", "F -0.956 -1.466 -2.527", "F 1.619 -1.576 -0.216", "Si 0.435 0.857 -1.345", "Si -0.418 1.792 -3.314", "Si 2.621 1.605 -0.967", "Ge -0.920 1.661 0.462", "O 1.610 -0.872 2.394", "O -2.680 -0.847 2.959", "O -0.589 -2.182 2.252", "O -0.627 -2.393 -0.308", "H 0.240 1.211 -4.516", "H -0.197 3.264 -3.346", "H -1.881 1.551 -3.429", "H 3.573 0.982 -1.927", "H 2.723 3.082 -1.124", "H 3.069 1.262 0.410", "H -0.256 1.404 1.831", "H -2.299 0.962 0.470", "H -1.169 3.181 0.339", "H 1.780 -1.002 1.435", "H 1.444 0.079 2.491", "H -2.607 -0.463 3.848", "H -2.789 -0.085 2.364", "H -0.633 -2.293 1.234", "H -1.400 -1.635 2.545", "H 0.261 -1.629 2.421", "H -1.518 -2.585 -0.640"], "saddle 2": ["F -1.865 -0.714 -0.651", "Si -1.580 0.661 -1.398", "F -1.333 0.413 -2.948", "F -3.026 1.356 -1.376", "Si 1.353 -0.720 -1.181", "Si 3.649 -0.382 -1.530", "Si 1.053 -2.586 -2.569", "Ge 1.457 -1.867 0.931", "O -1.432 2.426 1.876", "O -0.602 0.491 3.306", "O -0.664 1.771 -0.645", "O -3.941 2.127 1.507", "H 4.521 -1.593 -1.413", "H 4.222 0.609 -0.568", "H 3.931 0.176 -2.889", "H 1.132 -2.216 -4.016", "H 2.019 -3.716 -2.399", "H -0.301 -3.194 -2.387", "H 1.617 -0.868 2.121", "H 2.601 -2.900 1.155", "H 0.147 -2.640 1.254", "H -1.061 2.288 0.963", "H -2.456 2.331 1.774", "H -1.084 1.647 2.464", "H 0.120 -0.002 2.872", "H -0.234 0.783 4.156", "H 0.272 1.451 -0.633", "H -4.049 1.940 0.558", "H -4.465 2.929 1.668"], "the products' complex": ["F -2.330 -0.247 -1.037", "Si -2.170 1.076 -1.907", "F -1.188 0.710 -3.105", "F -3.584 1.308 -2.605", "Si 1.199 -0.775 -0.620", "Si 3.514 -0.465 -0.419", "Si 0.721 -2.086 -2.505", "Ge 0.355 -1.839 1.349", "O -1.374 2.407 1.387", "O 1.232 2.021 2.161", "O -1.690 2.332 -1.089", "O -2.863 0.321 2.362", "H 4.189 -1.776 -0.228", "H 3.826 0.399 0.750", "H 4.075 0.177 -1.639", "H 1.166 -1.412 -3.754", "H 1.448 -3.378 -2.389", "H -0.732 -2.377 -2.611", "H 0.657 -1.004 2.611", "H 1.011 -3.224 1.525", "H -1.173 -2.044 1.261", "H -1.541 2.357 -0.048", "H -1.891 1.654 1.767", "H -0.432 2.250 1.647", "H 1.354 1.093 2.420", "H 1.867 2.156 1.440", "H 0.563 0.562 -0.755", "H -2.466 -0.518 2.078", "H -3.744 0.322 1.954"], "saddle 3": ["F -3.018 -1.253 0.248", "Si -2.859 0.295 -0.122", "F -2.620 0.521 -1.689", "F -4.413 0.740 -0.044", "Si -0.005 -0.987 -0.406", "Si 2.275 -0.630 -0.870", "Si -0.274 -2.934 -1.690", "Ge 0.325 -2.018 1.745", "O 1.319 3.058 0.201", "O 0.096 2.190 -1.796", "O -2.222 1.308 0.942", "O 0.216 1.718 2.087", "H 2.507 -0.191 -2.281", "H 3.172 -1.812 -0.672", "H 2.860 0.454 -0.021", "H 0.775 -3.988 -1.521", "H -1.571 -3.622 -1.409", "H -0.296 -2.632 -3.155", "H 0.908 -1.013 2.786", "H 1.303 -3.228 1.795", "H -0.991 -2.529 2.392", "H 0.941 2.524 0.993", "H 2.258 2.815 0.106", "H 0.806 2.726 -0.665", "H -0.215 1.302 -1.505", "H -0.709 2.701 -1.983", "H -1.285 1.316 1.252", "H 0.026 2.243 2.882", "H 0.691 0.927 2.402"], "intermediate 2": ["F 1.393 -2.527 -1.927", "Si 2.362 -2.689 -0.679", "F 3.817 -2.355 -1.228", "F 2.342 -4.237 -0.324", "Si -1.280 0.005 -0.178", "Si -3.277 0.939 -0.982", "Si 0.103 0.575 -1.990", "Ge -1.763 -2.318 -0.574", "O 2.613 0.624 1.196", "O 1.965 -1.850 0.601", "O 0.237 1.018 2.339", "O -0.333 3.540 2.609", "H -4.443 0.618 -0.103", "H -3.207 2.432 -1.028", "H -3.696 0.520 -2.357", "H -0.186 -0.085 -3.300", "H 1.551 0.320 -1.721", "H 0.020 2.046 -2.258", "H -0.702 -3.290 0.011", "H -1.916 -2.733 -2.065", "H -3.098 -2.740 0.103", "H 2.736 1.186 0.412", "H 3.431 0.711 1.714", "H 0.013 2.007 2.445", "H 2.240 -0.903 0.785", "H -0.385 0.641 1.508", "H 1.175 0.950 1.994", "H -1.068 3.678 3.229", "H -0.643 3.917 1.769"], "saddle 4": ["F -0.010 -1.185 3.449", "Si -1.428 -1.648 2.889", "F -1.843 -2.895 3.794", "F -2.464 -0.500 3.271", "Si 1.380 0.630 -0.336", "Si 3.253 1.879 0.333", "Si 1.114 1.579 -2.468", "Ge -0.304 1.948 0.778", "O -2.666 -0.749 -0.516", "O -1.428 -1.965 1.347", "O 0.433 -2.404 -0.115", "O -1.292 -1.610 -2.438", "H 3.172 3.358 0.119", "H 3.556 1.711 1.788", "H 4.494 1.445 -0.382", "H 2.257 1.256 -3.379", "H -0.096 1.030 -3.164", "H 0.955 3.066 -2.548", "H -1.730 1.735 0.174", "H -0.132 3.496 0.749", "H -0.477 1.594 2.281", "H -2.474 0.204 -0.387", "H -2.117 -1.068 -1.355", "H 1.087 -3.025 0.250", "H -2.240 -1.233 0.287", "H 0.895 -1.477 -0.182", "H -0.460 -2.240 0.651", "H -0.559 -2.058 -1.976", "H -0.876 -0.871 -2.916"], "intermediate 3": ["F -2.073 0.372 0.303", "Si -0.712 0.420 1.358", "F 0.574 0.323 2.468", "F -1.612 1.246 2.451", "Si 0.655 1.400 -0.266", "Si -0.534 2.689 -1.817", "Si 2.364 2.656 0.725", "Ge 1.676 -0.452 -1.398", "O -2.434 -1.085 -2.024", "O -0.842 -1.309 1.477", "O 1.118 -2.784 2.200", "O -2.210 -2.833 0.031", "H -1.322 3.748 -1.131", "H -1.474 1.847 -2.602", "H 0.395 3.355 -2.769", "H 3.142 3.397 -0.305", "H 1.810 3.653 1.682", "H 3.306 1.777 1.467", "H 0.630 -1.260 -2.195", "H 2.332 -1.402 -0.371", "H 2.769 0.017 -2.383", "H -1.605 -1.092 -2.529", "H -2.303 -0.391 -1.349", "H -0.054 -1.864 1.830", "H -1.461 -1.913 0.878", "H 1.466 -2.596 3.087", "H 1.853 -2.585 1.595", "H -3.093 -3.011 0.393", "H -2.360 -2.322 -0.807"]}, "run_times": ["search by a learned potential (OrbMol-v2) plus a model of solvation (29 atoms): 966 s on 32 vCPUs (AMD EPYC).", "convergence of saddles, with the descents to their ends, by B3LYP-D4 in C-PCM water, in PySCF, 12 runs (29 atoms): 467 to 1,789 s each on 16 vCPUs (AMD EPYC, Intel Xeon).", "relaxation of the lowest candidates by B3LYP-D4 in C-PCM water, in PySCF, 6 runs (29 atoms): 488 to 1,059 s each on 16 vCPUs (AMD EPYC, Intel Xeon).", "vibrations by B3LYP-D4 in C-PCM water, in PySCF, 10 runs (29 atoms): 700 to 1,374 s each on 32 vCPUs (AMD EPYC, Intel Xeon).", "def2-TZVPD single points in PySCF, in four functionals in SMD water, and in ωB97M-V also in C-PCM and a vacuum, 11 runs (29 atoms): 668 to 1,086 s each on 8 vCPUs (AMD EPYC, Intel Xeon).", "search by a learned potential (OrbMol-v2) plus a model of solvation, 3 runs (12 to 17 atoms): 31 to 287 s each on 16 vCPUs (AMD EPYC).", "relaxation of the lowest candidates by B3LYP-D4 in C-PCM water, in PySCF (17 atoms): 64 s on 8 vCPUs (AMD EPYC).", "vibrations by B3LYP-D4 in C-PCM water, in PySCF, 2 runs (14 to 17 atoms): 124 to 302 s each on 16 vCPUs (AMD EPYC).", "relaxation of the lowest candidates by B3LYP-D4 in C-PCM water, in PySCF, 4 runs (3 to 14 atoms): 16 to 144 s each on 4 vCPUs (AMD EPYC).", "vibrations by B3LYP-D4 in C-PCM water, in PySCF, 3 runs (3 to 12 atoms): 7 to 235 s each on 4 vCPUs (AMD EPYC, Intel Xeon).", "search by a learned potential (OrbMol-v2) plus a model of solvation, 2 runs (3 to 6 atoms): 10 to 93 s each on 4 vCPUs (AMD EPYC).", "def2-TZVPD single points in PySCF, in four functionals in SMD water, and in ωB97M-V also in C-PCM and a vacuum, 5 runs (3 to 17 atoms): 18 to 297 s each on 4 vCPUs (AMD EPYC)."]}